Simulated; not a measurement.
{"series": "MoOCl2*, on the clean faces of conductors", "what_changes": "the face", "about": "These values are gathered from the members' own records, and the series may have further members that aren't given here. A pair of members is compared in the methods that have both. The methods disagree on it if two put it in opposite orders, each by more than any stated margin, and it's otherwise too close to tell if one is within that margin. Signs are counted likewise. A percentage is null where the mean size is within the margin. Agreement between methods doesn't show that they're right.", "quantities": [{"quantity": "the energy of MoOCl2(g) → MoOCl2*, in eV", "methods_and_checks": ["Plane-wave PAW DFT. rev-vdW-DF2 made the structures and vibrations, from starts that learned potentials proposed, and r²SCAN+rVV10, optB88-vdW and RPBE are single points on those structures. optB88-vdW is close kin to rev-vdW-DF2, so their agreement shows little, and RPBE has no dispersion, so it binds large fragments too weakly. A star marks what is adsorbed. Each fragment is alone in its cell on a clean face, where a film that grows is crowded and rough. Energies are electronic, with no zero-point energy unless they say so. Against 9 binding energies of H, O and small molecules on Ru, Rh and Ir, derived from measurements, the mean absolute error was 0.33 eV (29% of the mean size) in rev-vdW-DF2, 0.49 (43%) in r²SCAN+rVV10, 0.33 (29%) in optB88-vdW and 0.29 (25%) in RPBE. In rev-vdW-DF2, all of them were too strong. RPBE's error is mostly that of NH₃ and two alkanes, which it binds too weakly or not at all. In rev-vdW-DF2, 7 differences between them of over 0.2 eV (0.61 on average) were 25% off, and 100% had the right sign. So rev-vdW-DF2 missed our pass mark (0.2 eV and 25%, with differences under 50% off and 85% right in sign). Trends between faces are barely tested. No measured case had a halogen, a precursor or a large ligand, or was on Mo or a compound. In all 26 whole reactions that were checked against tabulated enthalpies (of metal halides, carbonyls and RuO₄), all four methods put the way from the gaseous precursor to the film too far uphill, by a mean 1.6 to 1.9 eV a molecule (47% to 57% of the mean size). Their spread doesn't show this error, and how it's shared among the steps is unknown."], "members": [{"member": "Mo(110)", "note": "In DFT 2 of its 5 starts didn't stay whole, and the lowest of those became MoOCl* + Cl*, so this minimum may be a high and short-lived one, whose energy is no guide to how strongly the face binds it.", "rev-vdW-DF2": -5.08, "r²SCAN+rVV10": -5.24, "optB88-vdW": -5.03, "RPBE": -3.32}, {"member": "Mo(111)", "rev-vdW-DF2": -6.58, "r²SCAN+rVV10": -6.89, "optB88-vdW": -6.46, "RPBE": -4.98}, {"member": "Mo(321)", "note": "In DFT 3 of its 5 starts didn't stay whole, and the lowest of those became MoOCl* + Cl*, so this minimum may be a high and short-lived one, whose energy is no guide to how strongly the face binds it.", "rev-vdW-DF2": -6.32, "r²SCAN+rVV10": -6.58, "optB88-vdW": -6.18, "RPBE": -4.43}, {"member": "Mo₃Si(110)", "note": "In DFT 1 of its 5 starts didn't stay whole, and the lowest of those became MoOCl* + Cl*, so this minimum may be a high and short-lived one, whose energy is no guide to how strongly the face binds it.", "rev-vdW-DF2": -3.87, "r²SCAN+rVV10": -3.78, "optB88-vdW": -3.79, "RPBE": -2.23}, {"member": "Mo₅Si₃(110)", "rev-vdW-DF2": -4.05, "r²SCAN+rVV10": -4.14, "optB88-vdW": -3.92, "RPBE": -2.27}, {"member": "hexagonal MoSi₂(10-11)", "rev-vdW-DF2": -4.34, "r²SCAN+rVV10": -4.38, "optB88-vdW": -4.33, "RPBE": -2.69}, {"member": "tetragonal MoSi₂(110)", "rev-vdW-DF2": -4.58, "r²SCAN+rVV10": -4.58, "optB88-vdW": -4.56, "RPBE": -2.73}, {"member": "tetragonal MoSi₂(112)", "note": "In DFT 2 of its 4 starts didn't stay whole, and the lowest of those became MoOCl* + Cl*, so this minimum may be a high and short-lived one, whose energy is no guide to how strongly the face binds it.", "rev-vdW-DF2": -4.08, "r²SCAN+rVV10": -4.32, "optB88-vdW": -3.98, "RPBE": -2.58}, {"member": "β-Mo₂N(001)", "note": "In DFT 1 of its 4 starts didn't stay whole, and the lowest of those became MoOCl* + Cl*, so this minimum may be a high and short-lived one, whose energy is no guide to how strongly the face binds it.", "rev-vdW-DF2": -5.01, "r²SCAN+rVV10": -5.2, "optB88-vdW": -5.0, "RPBE": -3.25}], "agreement": {"margin": 0.05, "all methods but RPBE": {"on_each_member's_sign": {"agree": 9, "disagree": 0}, "on_each_pair's_order": {"agree": 34, "disagree": 0, "too_close_to_tell": 2}}, "all methods": {"on_each_member's_sign": {"agree": 9, "disagree": 0}, "on_each_pair's_order": {"agree": 32, "disagree": 0, "too_close_to_tell": 4}}, "r²SCAN+rVV10 against rev-vdW-DF2": {"on_each_member's_sign": {"agree": 9, "disagree": 0}, "on_each_pair's_order": {"agree": 34, "disagree": 0, "too_close_to_tell": 2}, "mean_difference": -0.133, "mean_absolute_difference_as_percent_of_the_mean_size": 3.1, "mean_absolute_difference_in_changes_between_members_as_percent_of_their_mean_size": 14.2}, "optB88-vdW against rev-vdW-DF2": {"on_each_member's_sign": {"agree": 9, "disagree": 0}, "on_each_pair's_order": {"agree": 34, "disagree": 0, "too_close_to_tell": 2}, "mean_difference": 0.0733, "mean_absolute_difference_as_percent_of_the_mean_size": 1.5, "mean_absolute_difference_in_changes_between_members_as_percent_of_their_mean_size": 5.6}, "RPBE against rev-vdW-DF2": {"on_each_member's_sign": {"agree": 9, "disagree": 0}, "on_each_pair's_order": {"agree": 33, "disagree": 0, "too_close_to_tell": 3}, "mean_difference": 1.71, "mean_absolute_difference_as_percent_of_the_mean_size": 35.1, "mean_absolute_difference_in_changes_between_members_as_percent_of_their_mean_size": 13.3}}}]}